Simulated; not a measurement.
{"formula": "Ba2Y2CuPtO8", "space_group": "Pnma", "property": "band gap and magnetic moments under pressure", "method": {"name": "r²SCAN, from cells of slightly less and more volume with the shape and atoms relaxed, at 0 K", "program": "dft", "known_error": "In our tests of r²SCAN on nine mostly stiff crystals without moments, the gap's dE/d ln V was on average 1.0 eV from the measured one and its dE/dP 7 meV per GPa, though a soft crystal's error per GPa can be many times that, and those tests say nothing of a magnet's slopes."}, "notes": ["The slopes leave out spin–orbit coupling, which can change them.", "The remaining notes are on the crystal's structure and ground state.", "r²SCAN can choose the wrong magnetic order, or give one to a crystal that really has none."], "caution": "The crystal's structure or ground state is in some doubt; see the notes after the results.", "values": {"gap_slope_with_pressure_meV_per_GPa": 8.1, "gap_slope_with_log_volume_eV": -1.05, "least_direct_gap_slope_with_log_volume_eV": -1.04, "log_moment_slope_with_log_volume": 0.02, "hydrostatic_bulk_modulus_GPa": 131}, "structure": {"cell": {"a": 13.211, "b": 5.681, "c": 10.332}, "sites": [["Ba", "4c", 0.0767, 0.25, 0.0902], ["Ba", "4c", 0.293, 0.25, 0.8118], ["Y", "4c", 0.0834, 0.25, 0.4847], ["Y", "4c", 0.3576, 0.25, 0.187], ["Cu", "4c", 0.0397, 0.25, 0.7668], ["Pt", "4c", 0.3066, 0.25, 0.4663], ["O", "4c", 0.2045, 0.25, 0.3138], ["O", "4c", 0.4118, 0.25, 0.6077], ["O", "8d", 0.0074, 0.0083, 0.6371], ["O", "8d", 0.1134, 0.5061, 0.8617], ["O", "8d", 0.2182, 0.0098, 0.5556]], "relaxed_in": "r²SCAN", "starting_structure": "a measured one from the Crystallography Open Database"}, "ground_state": {"method": "r²SCAN", "program": "dft", "energy_above_hull_meV_per_atom": 0, "band_gap_eV": 0.92, "band_gap_with_spin_orbit_eV": 0.82, "magnetic_order": "antiferromagnetic", "kind_of_order_is_decided_in_this_method": false}, "notes_on_the_results": {"notes": ["With 2% less and more volume (steps of 0.02 in ln V), and the shape and atoms relaxed, in the same magnetic order, the pressure changes by +2.75 and −2.49 GPa, which is a bulk modulus of 131 GPa. Each 1% of volume changes a by 0.40%, b by 0.26% and c by 0.35%.", "The r²SCAN gap changes by +19 meV when squeezed and by −23 meV when stretched, so dE/d ln V is −1.05 eV and dE/dP is 8.1 meV per GPa.", "The gap stays direct, so the least direct gap has nearly the same slope.", "The integral of the spin density's size, which is 0.08 μB per atom, changes by −0.04% when squeezed and by +0.05% when stretched, so d ln m/d ln V is 0.02.", "The remaining notes are on the crystal's structure and ground state.", "The magnetic order is undecided, since the lowest states are too close to rank with confidence.", "Without a U, the gap in r²SCAN of a compound with moments on an open d shell can be several times too narrow."]}, "run_times": {"this_property": ["r²SCAN relaxation in a fixed cell, 7 runs (112 atoms, 40 k-points, spin-polarised): from 4.9 min (2 steps) to 11 min (5 steps) on 16 vCPUs (AMD EPYC), summing to 50 min.", "r²SCAN single point with band energies, 3 runs (112 atoms, 40 k-points, spin-polarised): from 3.3 min to 4.4 min (both of those: bands at 33 k-points) on 16 vCPUs (AMD EPYC), summing to 12 min.", "Together these used 17 vCPU-hours."]}}